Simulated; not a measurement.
{"formula": "PbICl", "space_group": "Pnma", "property": "effective masses", "method": {"name": "r²SCAN+rVV10 without spin–orbit coupling or phonons, as the bare bands' conductivity masses, averaged over each edge's carriers at 300 K", "program": "The DFT code and BoltzTraP2 26.3.1", "known_error": "Without spin–orbit coupling, masses in compounds of Tl, Pb, Bi, Po or At can be far off, and in our tests on two lead chalcogenides were about four times the measured ones or more."}, "notes": ["A carrier's mass is the harmonic mean over directions.", "The distance to the next band is the least at one k-point, among the states within 0.1 eV of the edge.", "Spin–orbit coupling on its heavy atoms can change the masses markedly.", "Coordinates of k are in the reciprocal axes of the conventional cell.", "The remaining notes are on the crystal's structure and ground state.", "Without spin–orbit coupling, the gap in r²SCAN+rVV10 of a halide of Tl or Pb is typically about 10% too narrow.", "With spin–orbit coupling a gap in r²SCAN+rVV10 is usually too narrow, so it needn't be nearer the real one than the gap without."], "caution": "The crystal's structure or ground state is in some doubt; see the notes after the results.", "structure": {"cell": {"a": 8.177, "b": 4.59, "c": 9.634}, "sites": [["Pb", "4c", 0.2069, 0.25, 0.1237], ["I", "4c", 0.4689, 0.25, 0.8304], ["Cl", "4c", 0.3598, 0.25, 0.4405]], "relaxed_in": "r²SCAN+rVV10", "starting_structure": "a calculated one from the Materials Project"}, "values": {"electron_mass_mₑ": 0.43, "electron_masses_by_direction_mₑ": {"along a": 0.36, "along b": 0.38, "along c": 0.65}, "electron_density_of_states_mass_mₑ": 1.4, "effective_density_of_conduction_states_at_300_K_per_cm3": 4.1e+19, "conduction_bottom_at": "near k = (0.37, 0.24, 0)", "distance_to_the_next_conduction_band_eV": 0.0, "hole_mass_mₑ": 1.7, "hole_masses_by_direction_mₑ": {"along c": 1.4, "along b": 1.4, "along a": 3.3}, "hole_density_of_states_mass_mₑ": 4.0, "effective_density_of_valence_states_at_300_K_per_cm3": 2e+20, "valence_top_at": "Γ", "distance_to_the_next_valence_band_eV": 0.0}, "ground_state": {"method": "r²SCAN+rVV10", "program": "dft", "energy_above_hull_meV_per_atom": 0, "magnetic_order": "none"}, "notes_on_the_results": {"notes": ["The remaining notes are on the crystal's structure and ground state.", "Learned potentials relaxed some other structures of this formula and put them higher, and DFT didn't calculate them, so one may still be lower."]}, "run_times": {"this_property": ["r²SCAN+rVV10 single point with band energies, 6 runs (12 atoms, 45 k-points): from 7 s (bands at 40 k-points) to 24 s (bands at 320 k-points) on 16 vCPUs (AMD EPYC), summing to 1.7 min.", "r²SCAN+rVV10 single point with band energies (12 atoms, 45 k-points, bands at 1 k-point): 10 s on 4 vCPUs (AMD EPYC).", "BoltzTraP2, band interpolation and Boltzmann transport (12 atoms, 10 bands, 747 irreducible k-points): 17 s on 4 vCPUs (AMD EPYC).", "Together these used 29 vCPU-minutes."]}}